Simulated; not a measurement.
{"formula": "Mg4Ag5Au", "space_group": "C2/m", "property": "Mössbauer parameters", "of": {"nucleus": "197Au"}, "method": {"name": "r²SCAN", "program": "dft", "known_error": "Those of linear gold(I) were 11 to 38% too small, and those of square-planar gold(III) up to 1.9 mm/s off, most of all where the measured one is near zero."}, "notes": ["Spin–orbit coupling is left out, which can move the gradients at and beside Au. In our tests it moved some heavy elements' by next to nothing, and Bi's in Bi₂Se₃ by over half.", "The line was fitted to shifts from −1.47 to +2.45 mm/s, so one outside that range may be further off."], "structure": {"cell": {"a": 14.02, "b": 4.606, "c": 5.719, "beta": 106.37}, "sites": [["Mg", "4i", 0.1947, 0, 0.7962], ["Mg", "4i", 0.405, 0, 0.6095], ["Ag", "2a", 0, 0, 0], ["Ag", "4i", 0.2046, 0, 0.3027], ["Ag", "4i", 0.3951, 0, 0.094], ["Au", "2c", 0, 0, 0.5]], "relaxed_in": "r²SCAN", "starting_structure": "a calculated one from the Alexandria database"}, "values": {"sites": {"Au": {"isomer_shift_mm_per_s": null, "quadrupole_splitting_mm_per_s": -1.01, "Vzz_1e21_V_per_m2": -9.48, "asymmetry": 0.19, "Vzz_axis": "along c (towards a neighbouring Ag)"}}}, "ground_state": {"method": "r²SCAN", "program": "dft", "energy_above_hull_meV_per_atom": 31, "magnetic_order": "none"}, "notes_on_the_results": {"notes": ["The parameters are for atoms at rest. Velocities are for the γ ray of 77.3 keV. The splitting has the sign of eQVzz, for the ground level's tabulated quadrupole moment Q of +547 mb (Stone, IAEA, INDC(NDS)-0833, 2021).", "At Au the isomer shift comes out as +3.80 mm/s.", "At Au, a coarser mesh of k-points changes the quadrupole splitting by 0.06 mm/s.", "By Löwdin's projections in the DFT code, Au's d orbitals hold 9.83 electrons, and dxy + dx²−y² − (dxz + dyz)/2 − dz² is 0.00, with z along the axis of Vzz. These counts move charge from anions to cations, so they compare only between sites with like neighbours, and to about 0.03 electron. A positive imbalance makes Vzz more positive, but uneven p orbitals, which aren't counted, often outweigh it.", "The isomer shift is against a source in Pt, from the density at the nucleus by a straight line that is fitted to the measured shifts of 12 sites. It misses those by nearly a fifth of their range, so the shift isn't given as a value."]}, "run_times": {"this_property": ["r²SCAN single point with electric field gradients (10 atoms, 2,520 k-points): 91 s on 16 vCPUs (Intel Xeon).", "r²SCAN single point with electric field gradients on a coarser k-mesh as a check (10 atoms, 1,188 k-points): 2.5 min on 4 vCPUs (Intel Xeon).", "r²SCAN single point (10 atoms, 576 k-points): 20 s on 16 vCPUs (AMD EPYC).", "Together these used 40 vCPU-minutes."]}}